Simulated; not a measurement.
{"formula": "Sc3Pd4Sn4", "space_group": "Immm", "property": "optical response and colour of a metal", "method": {"name": "r²SCAN", "program": "dft", "known_error": "In our tests on 21 metals, its reflectance near 633 nm missed the measured one by 4 percentage points in the median, but by 19 to 28 in copper, TiN and AuAl₂, and in an earlier test by 38 in VN."}, "notes": ["The spectrum is that of independent particles, without local fields or spin–orbit coupling. The free electrons' damping isn't calculated, but taken as 0.1 eV. The transitions between bands are smeared by 0.1 eV, and their lifetimes, which would smooth peaks and dips, are left out.", "A reflectance is a flat surface's at normal incidence, and the colour is that of its mirror reflection in daylight. They and ε are means over polarisations. The film is free-standing and has that mean ε, and the sunlight is AM1.5G. The sphere is far smaller than the wavelength, and a value for a range is a mean over photon energy.", "The lowest plasmon is taken as the first energy at which ε₁ rises through zero with an ε₂ under 2, or under 5 if that zero is sharp. The strongest peak of energy loss can lie far higher. Over 8 eV ε₁ often grazes zero, so the plasmon can be many eV wide, and another zero could have counted. Its energy hasn't been tested against measurement."], "values": {"unscreened_plasma_energy_of_free_electrons_eV": 2.91, "least_unscreened_plasma_energy_over_polarisations_eV": 2.41, "polarisation_of_plasmon_and_onset": "along a", "lowest_plasmon_eV": 13.25, "interband_onset_eV": null, "reflectance_percent": {"450 nm": 48, "550 nm": 52, "633 nm": 52, "650 nm": 51}, "permittivity_at_633_nm": {"ε1": 3.6, "ε2": 21}, "interband_ε2": {"0.5 eV": 42, "0.75 eV": 24, "1 eV": 25, "1.25 eV": 26, "1.5 eV": 23, "2 eV": 21, "3 eV": 14, "5 eV": 7.3}, "colour_CIELAB": {"L*": 77, "a*": -1, "b*": 4, "C*": 4}, "sunlight_absorbed_by_an_opaque_piece_percent": 47, "daylight_through_a_10_nm_film_percent": 24, "width_of_hyperbolic_range_eV": 0.0, "absorption_of_a_small_sphere_in_water_um2_per_um3": {"400 to 700 nm": 16, "700 to 1350 nm": 5.1}, "mean_interband_ε2_from_800_to_2500_nm": 27}, "structure": {"cell": {"a": 4.256, "b": 7.322, "c": 14.204}, "sites": [["Sc", "2a", 0, 0, 0], ["Sc", "4j", 0.5, 0, 0.372], ["Pd", "8l", 0, 0.2962, 0.3217], ["Sn", "4h", 0, 0.1974, 0.5], ["Sn", "4i", 0, 0, 0.2141]], "relaxed_in": "r²SCAN", "starting_structure": "a guess, made by putting other elements into a structure that a learned potential had relaxed, and scaling its cell"}, "ground_state": {"method": "r²SCAN", "program": "dft", "energy_above_hull_meV_per_atom": 87, "magnetic_order": "none"}, "notes_on_the_results": {"notes": ["The free electrons' plasma energy is 2.91 eV (3.3 along a, 2.4 along b and 3.0 along c). The plasmon is given for light polarised along a, where the crystal conducts best. That polarisation's ε₁ first rises through zero at 0.82 eV, but with an ε₂ of 24 that is too damped to count as a plasmon. The lowest zero that is sharp, or has little loss, is the plasmon at 13.25 eV.", "For light polarised along a, the ε₂ of the transitions between bands is already over 1 at 0.3 eV, the lowest energy that is looked at, so no onset is given. A clear window, in which it stays under 1 just above the plasmon, is looked for only where the plasmon lies under 5 eV.", "At 633 nm, depending on the polarisation, it reflects 53% along a, 55% along b and 48% along c, a contrast of 6 points by the unrounded values.", "The absorption of a small sphere of it in water has no strong, clear peak between 0.5 and 5 eV, but rises to 60 μm² per μm³ by 5 eV. The sphere's plasmon needs ε₁ near −3.5 and a small ε₂.", "From 2.07 eV to 3.11 eV, ε₁ is negative for one polarisation and positive for another, and that is the widest of several such stretches. But to count as hyperbolic it has to be larger in size than ε₂ in both, and no such range is 0.05 eV wide. Within that stretch it comes nearest at 2.56 eV, where ε is −0.82 + 14i along a, −3.7 + 15i along b and 4.2 + 16i along c."]}, "run_times": {"this_property": ["r²SCAN single point with independent-particle optics (11 atoms, 300 k-points, 150-point k-mesh for the optics, 181 bands, k·p interpolation between the k-points): 3.3 min on 4 vCPUs (Intel Xeon)."]}}